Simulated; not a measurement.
{"formula": "YbCr2Si2", "space_group": "I4/mmm", "property": "plasma frequency and Fermi velocity", "method": {"name": "r²SCAN", "program": "The DFT code and BoltzTraP2 26.3.1", "known_error": "In our tests on 28 metals, its plasma frequencies missed the measured ones by 13% in the median and were mostly too high, most of all in the magnets Fe and FeSn, at 1.7 and 2.6 times the measured."}, "notes": ["BoltzTraP2 interpolated the bands from 210 irreducible k-points. The sums over the Fermi surface are at 300 K, without spin–orbit coupling. The plasma frequency is Drude's, unscreened. All electrons are taken to have one mean free path λ, which isn't calculated. Correlations that make electrons heavier are left out.", "These are the figures of the magnetic order that is given, and can change much with that order.", "The remaining notes are on the crystal's structure and ground state.", "r²SCAN binds trivalent Yb too weakly, by about 0.6 eV for each Yb atom beyond its usual error, and divalent YbCl₂ by 0.4, in our tests against measurement. It also puts Yb's filled 4f levels too high, which narrows the gap of a compound of divalent Yb or closes it.", "r²SCAN can give a metal moments that are too large, or that the real one lacks, and can choose the wrong order.", "r²SCAN's large moments on Cr made several metals' volumes over 5% too large in our tests."], "caution": "The crystal's structure or ground state is in some doubt; see the notes after the results.", "structure": {"cell": {"a": 3.955, "c": 10.826}, "sites": [["Yb", "2a", 0, 0, 0], ["Cr", "4d", 0, 0.5, 0.25], ["Si", "4e", 0, 0, 0.3908]], "relaxed_in": "r²SCAN", "starting_structure": "a calculated one from the Materials Project"}, "values": {"plasma_frequency_eV": 3.07, "rms_fermi_velocity_1e5_m_per_s": 2.36, "resistivity_times_mean_free_path_1e-16_ohm_m2": 17.4, "lowest_plasma_frequency_eV": 2.4, "highest_plasma_frequency_eV": 3.36, "resistivity_times_mean_free_path_along_best_axis_1e-16_ohm_m2": 14.6, "resistivity_times_mean_free_path_along_worst_axis_1e-16_ohm_m2": 27.9, "spin_polarisation_of_current_percent": 40}, "ground_state": {"method": "r²SCAN", "program": "dft", "energy_above_hull_meV_per_atom": 0, "magnetic_order": "ferrimagnetic"}, "notes_on_the_results": {"notes": ["The plasma frequency is 3.36 eV in the ab plane and 2.40 along c, with a root mean square of 3.07.", "The resistivity times λ is 14.6 × 10⁻¹⁶ Ω m² in the ab plane and 27.9 along c, with a harmonic mean of 17.4.", "The mean plasma frequency is 2.57 eV for the majority spin and 1.68 eV for the minority spin, which add in squares. In these sums the two spins have 0.19 and 0.91 states per eV and atom, with root-mean-square velocities of 4.76 and 1.42 × 10⁵ m/s. With one relaxation time, the current's spin polarisation is 40%, in favour of the majority spin.", "The remaining notes are on the crystal's structure and ground state.", "Spin–orbit coupling takes the ground state's density of states at the Fermi level from 0.98 to 1.57 per eV per atom. So large a change may come from a sharp peak, and is then unreliable."]}, "run_times": {"this_property": ["r²SCAN single point with band energies (5 atoms, 972 k-points, bands at 89 k-points, spin-polarised): 94 s on 4 vCPUs (AMD EPYC).", "r²SCAN single point with band energies, 2 runs (5 atoms, 972 k-points, spin-polarised): 32 s (bands at 210 k-points) and 34 s (bands at 320 k-points) on 16 vCPUs (AMD EPYC).", "BoltzTraP2, band interpolation and Boltzmann transport, 2 runs (5 atoms, 9 bands): 11 s (89 irreducible k-points) and 11 s (210 irreducible k-points) on 4 vCPUs (AMD EPYC).", "Together these used 25 vCPU-minutes."]}}